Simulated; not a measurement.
{"formula": "NaMn3Br8", "space_group": "C2/m", "property": "orbital make-up of the electronic states", "method": {"name": "r²SCAN+U+rVV10 (U = 1.7 eV on Mn), with Löwdin's projections of the states", "program": "our DFT code", "known_error": "In our tests on eleven compounds of Cr to Ni, VASP's U, which acts on other orbitals than our DFT code's, gave the d states 1 to 9 points more of the valence edge, in one made the lowest empty state another band's, and moved the d states' centre up by up to 0.4 eV and the anion's p down by up to 0.6 in the five where those were compared, while another choice of orbitals often changes a share by 10 to 60% of itself."}, "notes": ["Our DFT code projects the states on free atoms' orbitals, made orthogonal by Löwdin's method, and our own script averages over energy, so counts and shares are approximate.", "A shell's centre is the mean energy of the middle 80% of its filled states, over all its element's atoms, and its marks are the means around their 10% and 90% points. Its count includes its share of the bonds, so a formally empty shell has one too.", "Energies are from the Fermi level, and states are counted down to −12 eV, or −17 for Br 4p. A shell may have gaps between its marks, so its centre is a mean and needn't be a level. Weight in a distant band can pull a mark far out, and the centre too.", "The U lowers the filled states of the shell that it acts on and raises the empty ones, so these figures depend on its size.", "Densities of states are of both spins, and are converged to about 5%, except beside narrow peaks and in dips. Those at the Fermi level are averaged over about 0.1 eV, so beside a steep edge they take in its tail.", "The rest of the states lies in shells that aren't named, such as most elements' outer s, or in no orbital, as between the atoms. Most metals' empty p shells aren't projected on, so their neighbours' counts and shares take in part of that weight.", "These states are calculated without spin–orbit coupling, which would split Br 4p.", "The remaining notes are on the crystal's structure and ground state.", "r²SCAN+U+rVV10 can choose the wrong magnetic order, or give one to a crystal that really has none."], "caution": "The crystal's structure or ground state is in some doubt; see the notes after the results.", "values": {"filled_shells": {"Mn 3d": {"electrons_per_atom": 5.2, "centre_eV": -3.6, "lower_mark_eV": -4.5, "upper_mark_eV": -1.5}, "Br 4p": {"electrons_per_atom": 5.5, "centre_eV": -2.14, "lower_mark_eV": -3.9, "upper_mark_eV": -0.7}}, "states_at_the_fermi_level_per_eV_per_atom": 0.48, "mean_states_per_eV_per_atom_in_ranges_from_the_fermi_level": {"−1.5 to 0 eV": 0.82, "−0.3 to 0 eV": 0.55, "0 to 0.3 eV": 0.27, "0 to 1.5 eV": 0.056}, "shares_at_the_fermi_level_percent": {"Br 4p": 77, "Mn 3d": 22, "the rest": 1}, "states_at_the_fermi_level_per_eV_per_atom_of_its_element": {"Mn 3d": 0.43, "Br 4p": 0.56}}, "structure": {"cell": {"a": 13.6, "b": 7.735, "c": 7.449, "beta": 124.29}, "sites": [["Na", "2a", 0, 0, 0], ["Mn", "2b", 0, 0.5, 0], ["Mn", "4e", 0.25, 0.25, 0], ["Br", "4i", 0.2519, 0, 0.2417], ["Br", "4i", 0.249, 0, 0.7463], ["Br", "8j", 0.0072, 0.2724, 0.758]], "relaxed_in": "r²SCAN+U+rVV10 (U = 1.7 eV on Mn)", "starting_structure": "a calculated one from the Alexandria database"}, "ground_state": {"method": "r²SCAN+U+rVV10", "program": "our DFT code", "energy_above_hull_meV_per_atom": 41, "magnetic_order": "ferromagnetic"}, "notes_on_the_results": {"notes": ["Within 1.5 eV of the Fermi level the density of states, per eV and atom and averaged over about 0.1 eV, is highest (1.58) at −0.90 eV. It stays above half of that from −1.23 to −0.68 eV. Within 1.5 eV of the Fermi level it is lowest (0.000) at the upper end of that range.", "The remaining notes are on the crystal's structure and ground state.", "The electrons with a U may settle in several states, and this is the lowest that a search found in this cell.", "The ground state's Fermi level lies about 0.4 eV below a gap of about 2.8 eV, with 1 hole between them for every 12 atoms.", "The crystal comes out as a metal with its U, which suits insulators: a U favours moments, and an order of charges or orbitals that would open a gap can be missed."]}, "run_times": {"this_property": ["Our DFT code, r²SCAN+U+rVV10 single point with density of states (12 atoms, 6×6×6 k-mesh, 11×11×11 k-mesh for the density of states, spin-polarised): 4.0 min on 16 vCPUs (Intel Xeon)."]}}